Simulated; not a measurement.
{"formula": "Rb4BiPu3Se8", "space_group": "R-3m", "property": "relaxed structure and formation energy", "method": {"name": "r²SCAN+rVV10", "program": "dft", "known_error": "On compounds of Pa to Cm in our tests, with or without rVV10, it missed over 50 measured formation enthalpies by 0.07 to 0.08 eV per atom and 147 volumes by 2.2% on average."}, "notes": ["A learned potential took the relaxation's first steps, and DFT finished it. No distortion of lower symmetry was looked for, except any that an order of spins or orbitals brings, so the crystal may be unstable against one.", "The values with spin–orbit coupling rest on a further run, with no atom moved and the spins started along c. All the others leave it out. With Pa to Cm we haven't tested the coupling's effect on the formation energy against measurement, and it can differ much between functionals and between programs.", "The hull is built from a list of measured and predicted phases of these elements, in the same method. Most of those were relaxed by a learned potential and then loosely by DFT, which in a few left the potential's cell as it was.", "In our tests the cohesive energies of Th to Cm missed by up to 1 eV per atom.", "Without spin–orbit coupling, which lowers free atoms of Tl, Pb, Bi and Po, the cohesive energy is too high.", "The density takes Pu's mass number as 244.", "A label such as Rb1 counts that element's sites, in the structure's order.", "The formation energy is relative to bcc Rb, rhombohedral Bi, distorted δ-Pu (not its usual form, antiferromagnetic in r²SCAN+rVV10, unlike the real metal) and trigonal Se.", "Our list of phases has no other structure of this formula, so none was compared.", "A partly filled 5f shell has several states in r²SCAN, and a calculation can end in one that is up to 0.1 eV per atom above the lowest, with another gap and another ranking of the magnetic orders.", "The moments on plutonium are the spins alone, without the orbital moment, which opposes the spin and is usually as large or larger. The real moments on plutonium, and their order, may be quite different, or they may vanish. With five 5f electrons plutonium's real moment is about 1 μB at most, and with six it is zero, so a larger spin here doesn't mean a larger real moment.", "Plutonium has no stable isotope, so this crystal is radioactive.", "Whether the band gap is direct is left open, since the calculated cell is nearly 4 copies of a smaller one, whose bands it folds together. r²SCAN puts the filled 5f levels of plutonium too high and the empty ones too low, so the real gap may be much wider than r²SCAN's.", "With spin–orbit coupling a gap in r²SCAN+rVV10 is usually too narrow, so it needn't be nearer the real one than the gap without.", "r²SCAN+rVV10 can choose the wrong magnetic order, or give one to a crystal that really has none."], "caution": "Some of these results are doubtful; see the notes after them.", "values": {"formation_energy_eV_per_atom": -1.603, "energy_above_hull_meV_per_atom": 0, "cohesive_energy_eV_per_atom": 4.02, "band_gap_eV": 0.91, "density_g_per_cm3": 6.27, "volume_Å3_per_atom": 31.71, "magnetic_order": "ferromagnetic", "kind_of_order_is_decided_in_this_method": false, "net_moment_μB_per_formula_unit": 15.0, "formation_energy_with_spin_orbit_eV_per_atom": -1.567, "band_gap_with_spin_orbit_eV": 0.74, "dimensions_of_bonding": 3, "is_polar": false, "nearest_neighbours_Å": {"Pu–Se": 2.94, "Bi–Se": 2.97, "Rb–Se": 3.41}, "neighbours": {"Rb1": "6 Se at 3.41 Å [RbSe₆ octahedron, angles 78 to 102°]", "Rb2": "6 Se at 3.43 Å [RbSe₆ octahedron, angles 78 to 102°]", "Bi": "6 Se at 2.97 Å [BiSe₆ octahedron, angles 86 to 94°]", "Pu": "6 Se (4 at 2.94 and 2 at 2.95 Å) [PuSe₆ octahedron, angles 86 to 94°]", "Se1": "3 Pu at 2.95 Å and 3 Rb at 3.43 Å", "Se2": "2 Pu at 2.94 Å, 1 Bi at 2.97 Å and 3 Rb (1 at 3.41 and 2 at 3.43 Å)"}, "lowest_mixture_of_other_formulas": [{"formula": "RbPuSe2", "space_group": "R-3m", "share_of_atoms": 0.75, "formation_energy_eV_per_atom": -1.82, "structure_is_by_analogy": true}, {"formula": "RbBiSe2", "space_group": "R-3m", "share_of_atoms": 0.25, "formation_energy_eV_per_atom": -0.917, "structure_is_by_analogy": true}], "energy_above_that_mixture_meV_per_atom": -9}, "structure": {"cell": {"a": 8.634, "c": 23.578}, "sites": [["Rb", "3a", 0, 0, 0], ["Rb", "9e", 0.5, 0, 0], ["Bi", "3b", 0, 0, 0.5], ["Pu", "9d", 0.5, 0, 0.5], ["Se", "6c", 0, 0, 0.2332], ["Se", "18h", 0.1655, 0.8345, 0.0997]], "relaxed_in": "r²SCAN+rVV10", "before_relaxation": {"source": "a calculated one from the Alexandria database", "space_group": "R-3m", "cell": {"a": 8.672, "c": 23.88}, "sites": [["Rb", "3a", 0, 0, 0], ["Rb", "9e", 0.5, 0, 0], ["Bi", "3b", 0, 0, 0.5], ["Pu", "9d", 0.5, 0, 0.5], ["Se", "6c", 0, 0, 0.231], ["Se", "18h", 0.1641, 0.8359, 0.1007]]}}, "notes_on_the_results": {"notes": ["Through its 6 Se, Bi shares edges with 6 Pu. Through its 6 Se, Pu shares edges with 2 Bi and 4 Pu. That count leaves out Rb.", "The magnetic order is undecided, since the lowest states are too close to rank with confidence.", "Spin–orbit coupling changes the gap by at most a third, and on average narrows the direct gaps by under a third of the least one, so the bands are taken not to be inverted by it."]}, "run_times": {"relaxation_and_ground_state": ["The learned potential PET-OMat, first guess at the structure, which DFT may not use (16 atoms): 6 s on 4 vCPUs (AMD EPYC).", "r²SCAN+rVV10 single point, 3 runs (16 atoms, spin-polarised): from 1.7 min (25 k-points) to 2.1 min (32 k-points, light settings) on 4 vCPUs (Intel Xeon), summing to 5.5 min.", "r²SCAN+rVV10 single point, 10 runs (spin-polarised): from 40 s (16 atoms, 4×4×4 k-mesh, light settings) to 14 min (64 atoms, 16 k-points, light settings) on 16 vCPUs (Intel Xeon), summing to 35 min.", "r²SCAN+rVV10 relaxation (16 atoms, 50 k-points, spin-polarised, 6 steps): 2.9 min on 16 vCPUs (Intel Xeon).", "r²SCAN+rVV10 single point with band energies, 3 runs (16 atoms, spin-polarised): from 69 s (3×3×3 k-mesh, bands at 14 k-points) to 3.2 min (98 k-points, bands at 51 k-points) on 16 vCPUs (Intel Xeon), summing to 7.0 min.", "r²SCAN+rVV10+SOC single point with band energies, 2 runs (16 atoms, 3×3×3 k-mesh): 6.7 min (bands at 14 k-points) and 19 min (with a search for the band edges over many further k-points) on 16 vCPUs (Intel Xeon).", "Together these used 19 vCPU-hours."]}}